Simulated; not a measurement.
{"formula": "BiAlO3", "space_group": "R3c", "property": "Seebeck coefficient against doping and temperature", "of": {"carriers": "holes"}, "method": {"name": "Boltzmann equation at a constant relaxation time, on r²SCAN's bands with spin–orbit coupling", "program": "The DFT code and BoltzTraP2 26.3.1"}, "notes": ["BoltzTraP2 interpolated the bands from 309 k-points that symmetry leaves distinct, and misses further points near the edges by about 1 meV.", "Each mass is that of one parabolic band with as many holes and the same conductivity or Seebeck coefficient.", "The values without an axis are for grains of all orientations side by side.", "While one sign of carrier conducts, the coefficient depends on how the relaxation time changes with energy, and not on its length. The second set of values has scattering in proportion to the density of states, which in doped crystals missed measurements by more, nearly always falling short, and sometimes had the wrong sign.", "Doping only moves the Fermi level in the static crystal's bands, which is crude at 10²¹ per cm³. Phonon drag and polarons are left out, and whether the crystal can be so doped or so heated isn't calculated.", "The remaining notes are on the crystal's structure and ground state.", "The measured crystal that matches it was made under high pressure, and may be only metastable at normal pressure.", "A real form can lie above another if it is made at high pressure or temperature. DFT can also misrank two forms, as r²SCAN puts rutile above anatase, and hcp Co above bcc.", "With spin–orbit coupling a gap in r²SCAN is usually too narrow, so it needn't be nearer the real one than the gap without."], "caution": "Some of these results are doubtful; see the notes after them.", "values": {"net_doping_per_cm3": [1e+18, 1e+19, 1e+20, 1e+21], "seebeck_coefficient_microvolt_per_K": {"300 K": [756, 558, 362, 182], "600 K": [840, 642, 444, 248], "900 K": [873, 675, 477, 279]}, "seebeck_coefficient_with_scattering_by_density_of_states_microvolt_per_K": {"300 K": [662, 464, 272, 115], "600 K": [805, 607, 411, 229], "900 K": [873, 675, 477, 286]}, "seebeck_coefficient_by_axis_microvolt_per_K": {"a": {"300 K": [754, 556, 360, 180], "600 K": [839, 641, 443, 248], "900 K": [871, 673, 475, 277]}, "c": {"300 K": [763, 565, 369, 188], "600 K": [841, 643, 445, 249], "900 K": [878, 680, 481, 283]}}, "conductivity_over_relaxation_time_1e18_per_ohm_m_s": {"300 K": [0.01, 0.1, 1.0, 9.1], "600 K": [0.0077, 0.077, 0.77, 7.4], "900 K": [0.0068, 0.068, 0.68, 6.6]}, "conductivity_over_relaxation_time_by_axis_1e18_per_ohm_m_s": {"a": {"300 K": [0.011, 0.11, 1.1, 9.6], "600 K": [0.0082, 0.082, 0.81, 7.8], "900 K": [0.0071, 0.071, 0.71, 6.9]}, "c": {"300 K": [0.0087, 0.087, 0.87, 8.1], "600 K": [0.0069, 0.069, 0.69, 6.7], "900 K": [0.0061, 0.061, 0.61, 6.0]}}, "fermi_level_below_the_valence_band_top_eV": {"300 K": [-0.16, -0.1, -0.04, 0.03], "600 K": [-0.38, -0.26, -0.14, -0.02], "900 K": [-0.62, -0.44, -0.27, -0.08]}, "conductivity_mass_in_electron_masses": {"300 K": [2.8, 2.8, 2.8, 3.1], "600 K": [3.6, 3.6, 3.7, 3.8], "900 K": [4.2, 4.2, 4.2, 4.3]}, "seebeck_mass_in_electron_masses": {"300 K": [7.7, 7.7, 7.8, 8.2], "600 K": [7.3, 7.3, 7.3, 7.2], "900 K": [6.3, 6.3, 6.3, 6.2]}, "highest_power_factor_over_relaxation_time_1e10_W_per_m_K2_s": {"300 K": 30, "600 K": 46, "900 K": 51}, "doping_at_that_power_factor_per_cm3": {"300 K": 1e+21, "600 K": 1e+21, "900 K": 1e+21}, "seebeck_coefficient_at_that_power_factor_microvolt_per_K": {"300 K": 182, "600 K": 248, "900 K": 279}, "gap_of_these_bands_eV": 3.02}, "structure": {"cell": {"a": 5.373, "c": 13.358}, "sites": [["Bi", "6a", 0, 0, 0], ["Al", "6a", 0, 0, 0.2241], ["O", "18b", 0.1352, 0.3445, 0.295]], "relaxed_in": "r²SCAN", "starting_structure": "a measured one from the Crystallography Open Database"}, "ground_state": {"method": "r²SCAN", "program": "dft", "energy_above_hull_meV_per_atom": 53, "magnetic_order": "none"}, "notes_on_the_results": {"notes": ["The bands have a gap of 3.02 eV, against a gap of 3.45 eV without spin–orbit coupling.", "Within 0.3 eV of their top, the valence bands have maxima at a point near k = (0, 0.32, 1.04) (6 valleys, with one spin) and at a point near k = (0, 0.33, 1.02) (6 valleys, with one spin, 0.03 eV lower). Here k is in the reciprocal axes of the conventional cell. Valleys with a barrier of under 15 meV between them count as one. Where the coupling parts the spins, a valley that is named for a point may lie beside it.", "The highest power factor is sought among the dopings of 10¹⁷ to 10²¹ per cm³ that give the coefficient the carriers' own sign, and leave the Fermi level within 0.5 eV of the gap. At 300, 600 and 900 K it is still rising at one of those limits.", "The remaining notes are on the crystal's structure and ground state.", "Another structure of this formula, one built by analogy with a form of BiGaO₃, in space group Pcca, lies 7 meV per atom below the crystal.", "Without spin–orbit coupling, a wide gap in r²SCAN of an oxide of Bi is typically within about 10% of the measured edge of absorption."], "on_the_method": {"known_error": "In our only tests with gaps over 1 eV in r²SCAN, on three oxides and TiCoSb, whose gaps reach 2.2 eV, it fell short of all 14 measured coefficients, typically by a third."}}, "run_times": {"this_property": ["r²SCAN+SOC single point with band energies, 3 runs (10 atoms, 108 k-points): from 7 s (bands at 44 k-points) to 23 s (bands at 193 k-points) on 16 vCPUs (AMD EPYC), summing to 42 s.", "BoltzTraP2, band interpolation and Boltzmann transport (10 atoms, 16 bands, 309 irreducible k-points): 10 s on 4 vCPUs (AMD EPYC).", "BoltzTraP2, band interpolation and search for valleys (10 atoms, 16 bands, 309 irreducible k-points): 4 s on 4 vCPUs (AMD EPYC).", "Together these used 12 vCPU-minutes."]}}